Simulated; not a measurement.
{"formula": "FeCoSi", "space_group": "Pnma", "property": "phonon-limited electrical resistivity", "method": {"name": "An attempt at harmonic phonons and their coupling to each spin's electrons by linear response in PBEsol, without spin–orbit coupling, and then at the Boltzmann equation with the spins held as they came out, whose result our own script scales to the converged plasma energies", "program": "dft"}, "notes": ["Magnons and disorder of the spins are left out. They add to the resistivity and mix the two spins' currents, the more so the nearer the ordering temperature is, which isn't calculated here.", "These numbers are for spins that are held in order, which can itself make directions differ. If the real crystal orders only below 300 K, or not at all, then at 300 K its current isn't polarised, and any disordered moments may scatter more than the phonons do.", "It's in PBEsol since we don't run r²SCAN's linear response on magnets.", "The remaining notes are on the crystal's structure and ground state.", "r²SCAN puts the magnetic metals Cr, Fe and Co too low in energy beside many of their compounds, so one that has been made can seem unstable, most of all where that element is among its competing phases.", "r²SCAN can give a metal moments that are too large, or that the real one lacks, and can choose the wrong order."], "caution": "Some of these results are doubtful; see the notes after them.", "structure": {"cell": {"a": 4.858, "b": 3.82, "c": 7.135}, "sites": [["Fe", "4c", 0.0308, 0.25, 0.2446], ["Co", "4c", 0.1894, 0.25, 0.5694], ["Si", "4c", 0.1999, 0.25, 0.9059]], "relaxed_in": "r²SCAN", "starting_structure": "a calculated one from the Materials Project"}, "values": {"resistivity_300K_microohm_cm": null}, "ground_state": {"method": "r²SCAN", "program": "dft", "energy_above_hull_meV_per_atom": 128, "magnetic_order": "ferromagnetic"}, "notes_on_the_results": {"notes": ["No value is given. PBEsol loses or turns 47% of its moments, so the response would be of another state than the ground state's. Either state may be the real one.", "The run's numbers follow all the same. They may be far off.", "The DFT code relaxed the crystal again in PBEsol, starting from the ground state's magnetic order, where its volume is 5.2% smaller and its atoms move by up to 0.13 Å. The moments within its atoms' spheres are 50% below the ground state's, and its net moment is 1.74 μB per formula unit, against the ground state's 3.42. Linear response gave its harmonic phonons and their coupling to each spin's electrons, on a mesh that stands for a supercell 11 Å wide.", "With the spins held as they came out, the Boltzmann equation gives a perfect crystal 177 μΩ cm from phonons at 300 K, as the inverse of its mean conductivity. It is 193 along a, 218 along b and 140 along c. The mean free path, weighted by the current, is 0.977 nm. That is so short that a real crystal's resistivity would begin to saturate.", "Carriers, in PBEsol: those of the majority spin have a plasma energy of 2.19 eV and 0.40 states per eV per atom, with λ = 1.27 and λ_tr = 1.15. Those of the minority have a plasma energy of 1.85 eV and 0.71 states per eV per atom, with λ = 1.89 and λ_tr = 1.68. λ_tr counts each collision by how much it turns the current.", "By Ziman's formula, each spin's conductivity goes as its plasma energy squared over λ_tr. If only phonons scatter, and no collision flips a spin, the current's spin polarisation is then +34% in the mean over directions, and runs from −12% to +73% with the direction.", "By Drude's formula, the resistivity is scaled from the plasma energies on the Fermi surface's mesh to the converged ones. On half as many points along each axis of that mesh, it differs by up to 2%. For any spin that carries much of the current, the full mesh's density of states is within 3% of the converged one. The phonons' own mesh wasn't refined. At q = (0, 0, 0.5), q = (0, 0.5, 0), q = (0, 0.5, 0.5), q = (0.5, 0, 0.5), q = (0.5, 0.5, 0) and q = (0.5, 0.5, 0.5) in the reciprocal axes of the cell that is given, where a distortion would double the primitive cell, the phonons are merely interpolated, so an instability there could be missed."], "on_the_method": {"known_error": "It leaves out magnons and disorder of the spins, and in our tests it gave 0.24 to 0.79 times the measured resistivities of seven magnets that are ordered at 300 K, and Fe's current a polarisation of 21%, against 77% measured in a film (arXiv:2412.20531). Those runs had passed the checks that this one failed."}}, "run_times": {"this_property": ["PBEsol single point (12 atoms, 72 k-points, spin-polarised): 10 s on 4 vCPUs (AMD EPYC).", "PBEsol single point (12 atoms, 700 k-points, spin-polarised): 13 s on 16 vCPUs (AMD EPYC).", "PBEsol relaxation (12 atoms, 280 k-points, spin-polarised, 9 steps): 20 s on 16 vCPUs (AMD EPYC).", "PBEsol DFPT electron–phonon coupling with its ground state and Boltzmann resistivity (12 atoms, 324 k-points, 12-point q-mesh, 6,144-point fine k- and q-mesh, spin-polarised): 90 min on 60 vCPUs (Intel Xeon).", "Together these used 90 vCPU-hours."]}}